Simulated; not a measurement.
{"reaction": "TiCp2Cl2 + H2 → TiCp2HCl + HCl", "what": "Exchange of Cl in dichlorobis(cyclopentadienyl)titanium with H2, in the gas", "ligands": {"Cp": "cyclopentadienyl"}, "about": "Each species is calculated as one uncharged molecule in vacuum, in its lowest form found, whatever its form in a real solid, liquid or vapour. Molecules are chosen to fill series, and some have never been made.", "series": ["Exchange of Cl in TiCp2Cl2 with a co-reactant, in the gas"], "method": {"program": "The DFT code, in Gaussian basis sets, with all electrons and scalar relativity (X2C).", "structures": "Shapes, conformers and spins were searched with the learned potential OrbMol-v2. The lowest few of each spin were then relaxed in PBE0-D3(BJ), which also gave the harmonic vibrations. That used x2c-TZVPPall on C and H, and the energies' basis on other atoms.", "energies": "Single points on those structures, each with a search for lower electronic states, in x2c-TZVPPall (quadruple zeta from K on) with added diffuse functions, and with no counterpoise correction. Open shells are unrestricted, and so is a singlet where that lowers it. Each species has the spin that is lowest in ωB97M-V, which is the main method. ωB97M(2) is a double hybrid.", "CCSD(T)": "On restricted Hartree–Fock orbitals, in x2c-TZVPPall, plus MP2's change on going to x2c-QZVPPall with added diffuse functions. Hf to Hg instead have cc-pwCVTZ-PP and cc-pwCVQZ-PP, with core potentials. The valence is correlated, with any shells just under it, and the rest is frozen. It isn't extrapolated to a complete basis.", "thermal_terms": "An ideal gas at 1 bar, of rigid rotors with PBE0-D3(BJ)'s unscaled harmonic vibrations. The entropy of modes under about 100 cm⁻¹ is damped by Grimme's formula. Only one conformer counts, so entropies and free energies of floppy molecules are rough. All the methods share these terms, and the spin–orbit shift.", "charges_and_bond_orders": "Intrinsic charges and spin populations come from the DFT code's own form of intrinsic atomic orbitals, and bond orders are Wiberg–Mayer indices in similar orbitals.", "spin_orbit_coupling": "Only degenerate radicals' first-order lowering is counted, from their PBE0 orbitals, or for a free atom from the DFT code's built-in PBE atom."}, "check_against_measurements": "This reaction counts as unchecked, as the check had too few cases like it. On 30 measured exchange enthalpies (nearly all the mean, per ligand, of replacing all of a centre's halides, methyls or hydrides with HF or water), ωB97M-V is off by a mean of 5 kJ/mol (11%), and passes the marks that were set beforehand.", "check_of_the_search": "Of 139 random reactions that were searched again, with 2.5 times the effort and other random starts, 0 of 263 species and 2 of 32 saddles came out over 4 kJ/mol lower. The largest fall in a barrier was 41 kJ/mol (13%). The reaction enthalpies moved by a mean of 0.1 kJ/mol (0.04%). That leaves out 1 whose repeat hadn't ended.", "products_less_reactants": {"enthalpy_at_298_K_kJ_per_mol": {"ωB97M-V": 95.9, "PBE0-D3(BJ)": 101.3, "r²SCAN-D4": 115.4, "ωB97M(2)": 110.9, "CCSD(T)": 106.0}, "agreement": "The 5 values agree on its sign. They span 19 kJ/mol, or 20% of ωB97M-V's.", "its_parts_kJ_per_mol": {"ωB97M-V electronic energy": 93.6, "spin–orbit shift": 0.0, "PBE0-D3(BJ) zero-point energy": 6.0, "heating to 298 K": -3.6}, "PBE0-D3(BJ)_entropy_at_298_K_J_per_mol_K": 35, "ωB97M-V_Gibbs_energy_at_1_bar_kJ_per_mol": {"298 K": 86, "500 K": 79, "700 K": 74}, "D3(BJ)_dispersion's_part_of_PBE0's_value_kJ_per_mol": 10.2}, "barrier": {"path": "One step, in the reactant's spin, in which one molecule of the co-reactant binds to the centre, and passes a hydrogen to the leaving ligand's donor atom. No other mechanism was searched, and one may be faster.", "search": "It's the lowest found in 32 tries with the learned potential OrbMol-v2, refined in PBE0-D3(BJ). It was followed downhill to both sides in PBE0-D3(BJ) too.", "check_against_measurements": "This kind of step is unchecked, as the check had no such case. A check on 9 measured activation energies (of β-hydride elimination from alkyls of B, Al and Ga, and of the decay of SiH4, Si2H6 and GeH4) missed its marks, as only 5 gave a saddle in PBE0. With ωB97M-V added for such saddles, 9 of the same cases give one, and ωB97M-V is off by a mean of 10 kJ/mol (6.3%), and most on Si2H6, whose saddle lies under its products. Its changes between like molecules are 83% off, and too few are clear for a verdict.", "from_the_separate_reactants_to_the_saddle_without_tunnelling": {"enthalpy_at_298_K_kJ_per_mol": {"ωB97M-V": 135.5, "PBE0-D3(BJ)": 121.1, "r²SCAN-D4": 123.6, "ωB97M(2)": 138.6, "CCSD(T)": 136.8}, "agreement": "The 5 values agree on its sign. They span 17 kJ/mol, or 13% of ωB97M-V's.", "its_parts_kJ_per_mol": {"ωB97M-V electronic energy": 130.3, "spin–orbit shift": 0.0, "PBE0-D3(BJ) zero-point energy": 12.8, "heating to 298 K": -7.5}, "PBE0-D3(BJ)_entropy_at_298_K_J_per_mol_K": -119, "ωB97M-V_Gibbs_energy_at_1_bar_kJ_per_mol": {"298 K": 171, "500 K": 196, "700 K": 222}, "D3(BJ)_dispersion's_part_of_PBE0's_value_kJ_per_mol": -5.7}, "saddle_in_PBE0-D3(BJ)": {"imaginary_wavenumber_cm⁻¹": 285, "breaking": [{"bond": "H–H", "length_Å": 0.857, "order": 0.58}, {"bond": "Ti–Cl", "length_Å": 3.244, "order": 0.23}], "forming": [{"bond": "Cl–H", "length_Å": 1.814, "order": 0.23}, {"bond": "Ti–H", "length_Å": 1.868, "order": 0.26}], "moving_hydrogen's_intrinsic_charge_e": 0.1, "centre's_intrinsic_charge_e": 1.19, "atoms_Å": "Ti 0.000 0.000 0.000; C -0.646 -0.287 -2.270; C -1.509 0.655 -1.692; C -2.234 0.014 -0.663; C -1.833 -1.338 -0.633; C -0.832 -1.519 -1.606; H 0.083 -0.093 -3.038; H -1.575 1.704 -1.931; H -2.951 0.495 -0.018; H -2.229 -2.102 0.014; H -0.281 -2.427 -1.795; C 1.463 -0.038 1.873; C 0.413 0.843 2.167; C -0.790 0.103 2.187; C -0.466 -1.248 1.940; C 0.921 -1.333 1.723; H 2.495 0.231 1.723; H 0.480 1.912 2.286; H -1.771 0.518 2.352; H -1.155 -2.076 1.931; H 1.472 -2.220 1.453; Cl 2.033 -0.542 -1.013; Cl -1.342 2.903 0.538; H 0.776 1.632 -0.475; H 0.105 2.057 -0.154"}}, "rates": {"method": "Transition-state theory for this one path, with no tunnelling or recrossing, for a free precursor molecule in 100 Pa of the co-reactant. It's capped where the step or its reverse would outrun the collisions of hard spheres 5 Å across. It's the forward rate alone, in the high-pressure limit, so a small molecule at a reactor's pressure can be far slower, and a surface far faster. The rates aren't checked against measurements, and an error of 10 kJ/mol changes one 8-fold at 300 °C. The methods share their entropies, whose error can be tenfold too, and isn't in the spread.", "200 °C": {"log10_of_the_rate_per_s": {"ωB97M-V": -11.3, "PBE0-D3(BJ)": -9.7, "r²SCAN-D4": -10.0, "ωB97M(2)": -11.6, "CCSD(T)": -11.4}, "spread_across_methods_in_powers_of_ten": 1.9, "in_ωB97M-V": {"set_by": "the saddle", "ΔH_kJ_per_mol": 133, "log10_of_the_prefactor_of_exp(−ΔH/RT)_per_s": 3.4}}, "300 °C": {"log10_of_the_rate_per_s": {"ωB97M-V": -8.7, "PBE0-D3(BJ)": -7.3, "r²SCAN-D4": -7.6, "ωB97M(2)": -8.9, "CCSD(T)": -8.8}, "spread_across_methods_in_powers_of_ten": 1.6, "in_ωB97M-V": {"set_by": "the saddle", "ΔH_kJ_per_mol": 132, "log10_of_the_prefactor_of_exp(−ΔH/RT)_per_s": 3.4}}, "400 °C": {"log10_of_the_rate_per_s": {"ωB97M-V": -6.8, "PBE0-D3(BJ)": -5.7, "r²SCAN-D4": -5.9, "ωB97M(2)": -7.1, "CCSD(T)": -6.9}, "spread_across_methods_in_powers_of_ten": 1.4, "in_ωB97M-V": {"set_by": "the saddle", "ΔH_kJ_per_mol": 131, "log10_of_the_prefactor_of_exp(−ΔH/RT)_per_s": 3.4}}}, "species": [{"species": "TiCp2Cl2", "name": "dichlorobis(cyclopentadienyl)titanium", "formula": "C10H10Cl2Ti", "spin": "singlet", "starts_relaxed": {"by the learned potential": 32, "by DFT, until clearly higher": 1}, "in_PBE0-D3(BJ)": {"bonds_to_the_centre": [{"ligand": "Cp", "count": 2, "binds": "by 5 of its 5 possible donor atoms", "distances_Å": {"Ti–C": [2.354, 2.368, 2.379, 2.396, 2.403]}, "sum_of_those_bonds'_orders": 1.38, "ligand's_intrinsic_charge_e": -0.15}, {"ligand": "Cl", "count": 2, "distances_Å": {"Ti–Cl": 2.319}, "bond_order": 0.79, "relaxed_force_constant_N_per_m": 143, "ligand's_intrinsic_charge_e": -0.45}], "angles_degrees": {"Cl–Ti–Cl": [97], "Cl–Ti–Cp": [105, 107], "Cp–Ti–Cp": [131]}, "centre's_charge_e": {"intrinsic": 1.2, "Bader": 1.88}, "dipole_moment_D": 4.92, "highest_filled_level_eV": -6.71, "orbital_gap_eV": 4.3, "zero_point_energy_kJ_per_mol": 457.0, "entropy_at_298_K_J_per_mol_K": 453, "strongest_harmonic_infrared_bands_[cm⁻¹,km/mol]": [[248, 27], [384, 36], [408, 32], [422, 32], [844, 282]], "atoms_Å": "Ti 0.000 0.000 0.000; C -0.469 -0.637 -2.269; C -1.207 0.523 -2.002; C -2.151 0.219 -0.993; C -1.984 -1.125 -0.635; C -0.917 -1.653 -1.403; H 0.352 -0.717 -2.960; H -1.046 1.493 -2.441; H -2.842 0.915 -0.547; H -2.556 -1.659 0.106; H -0.532 -2.659 -1.358; C 1.423 -0.187 1.918; C 0.164 0.208 2.388; C -0.761 -0.807 2.076; C -0.048 -1.864 1.458; C 1.293 -1.474 1.348; H 2.321 0.408 1.931; H -0.072 1.157 2.837; H -1.816 -0.789 2.298; H -0.467 -2.797 1.118; H 2.081 -2.033 0.870; Cl 2.060 0.220 -1.041; Cl -0.360 2.263 0.356"}}, {"species": "H2", "name": "hydrogen", "formula": "H2", "smiles": "[H][H]", "spin": "singlet"}, {"species": "TiCp2HCl", "name": "chlorobis(cyclopentadienyl)hydridotitanium", "formula": "C10H11ClTi", "spin": "singlet", "starts_relaxed": {"by the learned potential": 32, "by DFT, until clearly higher": 1}, "in_PBE0-D3(BJ)": {"bonds_to_the_centre": [{"ligand": "Cp", "count": 1, "binds": "by 5 of its 5 possible donor atoms", "distances_Å": {"Ti–C": [2.345, 2.351, 2.358, 2.359, 2.362]}, "sum_of_those_bonds'_orders": 1.32, "ligand's_intrinsic_charge_e": -0.22}, {"ligand": "Cp", "count": 1, "binds": "by 5 of its 5 possible donor atoms", "distances_Å": {"Ti–C": [2.332, 2.35, 2.365, 2.378, 2.38]}, "sum_of_those_bonds'_orders": 1.3, "ligand's_intrinsic_charge_e": -0.22}, {"ligand": "H", "count": 1, "distances_Å": {"Ti–H": 1.664}, "bond_order": 0.8, "relaxed_force_constant_N_per_m": 178, "ligand's_intrinsic_charge_e": -0.17}, {"ligand": "Cl", "count": 1, "distances_Å": {"Ti–Cl": 2.296}, "bond_order": 0.8, "relaxed_force_constant_N_per_m": 160, "ligand's_intrinsic_charge_e": -0.47}], "angles_degrees": {"Cl–Ti–Cp": [110], "Cl–Ti–H": [95], "Cp–Ti–Cp": [136], "Cp–Ti–H": [98]}, "centre's_charge_e": {"intrinsic": 1.07, "Bader": 1.78}, "dipole_moment_D": 3.58, "highest_filled_level_eV": -6.6, "orbital_gap_eV": 4.76, "zero_point_energy_kJ_per_mol": 471.4, "entropy_at_298_K_J_per_mol_K": 432, "strongest_harmonic_infrared_bands_[cm⁻¹,km/mol]": [[817, 122], [841, 116], [854, 29], [1045, 30], [1768, 81]], "atoms_Å": "Ti 0.000 0.000 0.000; C -1.055 0.619 -2.015; C -2.063 0.494 -1.038; C -2.108 -0.851 -0.629; C -1.121 -1.556 -1.349; C -0.470 -0.646 -2.211; H -0.744 1.539 -2.482; H -2.662 1.299 -0.643; H -2.770 -1.266 0.113; H -0.894 -2.606 -1.259; H 0.315 -0.883 -2.910; C 0.419 0.189 2.333; C -0.613 -0.748 2.122; C -0.053 -1.856 1.441; C 1.300 -1.576 1.190; C 1.589 -0.307 1.744; H 0.309 1.158 2.791; H -1.633 -0.656 2.461; H -0.581 -2.749 1.151; H 1.999 -2.214 0.674; H 2.530 0.214 1.668; H 1.363 -0.388 -0.871; Cl 0.450 2.250 0.077"}}, {"species": "HCl", "name": "hydrogen chloride", "formula": "HCl", "smiles": "Cl", "spin": "singlet"}], "run_times": ["search over shapes, conformers and spins, with the learned potential OrbMol-v2, 4 runs (2 to 23 atoms): 9 to 133 s each on 4 vCPUs (AMD EPYC).", "PBE0-D3(BJ) relaxations and vibrations, in the DFT code, 2 runs (23 atoms): 131 to 226 s each on 16 vCPUs (AMD EPYC).", "single points in four functionals, with PBE0's charges and bond orders, in the DFT code, 3 runs (23 to 25 atoms): 111 to 134 s each on 16 vCPUs (AMD EPYC).", "PBE0-D3(BJ) relaxations and vibrations, in the DFT code, 2 runs (2 atoms): 3 to 4 s each on 4 vCPUs (AMD EPYC).", "single points in four functionals, with PBE0's charges and bond orders, in the DFT code, 2 runs (2 atoms): 8 to 10 s each on 4 vCPUs (AMD EPYC).", "CCSD(T) in a triple-zeta basis, and MP2 in a quadruple-zeta one, in the DFT code, 3 runs (23 to 25 atoms): 38 to 54 s each on one H200.", "CCSD(T) in a triple-zeta basis, and MP2 in a quadruple-zeta one, in the DFT code, 2 runs (2 atoms): 3 s each on 4 vCPUs (AMD EPYC).", "search for the saddle point, with the learned potential OrbMol-v2 (25 atoms): 490 s on 4 vCPUs (AMD EPYC).", "PBE0-D3(BJ) saddle search and vibrations, in the DFT code (25 atoms): 522 s on 16 vCPUs (AMD EPYC)."]}